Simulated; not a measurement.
{"formula": "Sc2Rh5SiB2", "space_group": "P4/mbm", "property": "pair of antisites", "of": {"defect": "B and Si on each other's sites", "charge": 0}, "method": {"name": "r²SCAN supercell, relaxed in a fixed cell", "program": "dft", "known_error": "It wasn't checked against measurement; in our tests larger cells changed it by up to 0.52 eV, and may change it by more where the two atoms aren't neighbours or leave their sites."}, "notes": ["Two nearby atoms of unlike elements, from among B, Rh, Sc and Si, were exchanged in a supercell of 60 atoms that repeats every 9.3 Å, and all atoms were relaxed in the fixed cell.", "An element's sites are numbered in the order in which the structure lists them."], "structure": {"cell": {"a": 9.106, "c": 3.105}, "sites": [["Sc", "4g", 0.1745, 0.6745, 0], ["Rh", "2c", 0, 0.5, 0.5], ["Rh", "8j", 0.071, 0.2123, 0.5], ["Si", "2a", 0, 0, 0], ["B", "4g", 0.3759, 0.8759, 0]], "relaxed_in": "r²SCAN", "starting_structure": "a calculated one from the Materials Cloud three-dimensional crystals database, as copied in the data set Massive Atomic Diversity"}, "values": {"energy_to_exchange_two_nearby_atoms_eV": 2.17}, "ground_state": {"method": "r²SCAN", "program": "dft", "energy_above_hull_meV_per_atom": 0, "magnetic_order": "none"}, "notes_on_the_results": {"notes": ["The cheapest pair that stays exchanged is B–Si (3.60 Å), whose exchange takes 2.17 eV.", "The mean distance to the atoms that were nearest to each site goes from 2.21 to 2.35 Å with Si on B's site (6 Rh) and from 2.56 to 2.68 Å with B on Si's site (8 Rh, which end at 2.11 to 3.28 Å). Those atoms are each site's nearest before the swap, and needn't be so afterwards. The distances that shorten by 0.4 Å or more, to under 3.6 Å, are 4 B–Rh from 2.56 to 2.13 Å and 1 B–Si from 3.10 to 2.35 Å. One B atom moves by 0.9 Å.", "A learned potential (PET-OMat) gave DFT its first guesses, and found no other low minimum by pushing the atoms around this pair, leaving aside any in which it goes back. Also relaxed: Sc–Si (3.36 Å), 0.69 eV higher; Rh2–Si (2.56 Å), 1.20 eV higher; B–Rh1 (2.23 Å), 1.25 eV higher; B–Sc (4.15 Å), 2.76 eV higher. Part of that comparison is only on the relaxation's coarser k-points. B–Rh2 (2.21 Å), B–Sc (2.76 Å), B–Sc (2.59 Å) and B–Rh2 (4.42 Å) don't count, since on relaxing one of the two atoms goes back to its own site, or to another site of its element, or a like atom takes the site that it left. Further pairs were relaxed only with that potential, which puts Rh2–Sc (2.81 Å), Rh1–Si (4.81 Å), Rh2–Sc (2.91 Å) and 3 more higher, though it can misrank them, but can't rule out B–Rh2 (4.91 Å)."]}, "run_times": {"this_property": ["The learned potential PET-OMat, relaxations of a supercell with an antisite pair, 2 runs (60 atoms): 76 s (5 defect positions) and 81 s (11 defect positions) on 16 vCPUs (AMD EPYC).", "r²SCAN relaxation in a fixed cell, 11 runs (60 atoms, 24 k-points): from 49 s (5 steps) to 3.2 min (19 steps) on 16 vCPUs (AMD EPYC), summing to 17 min.", "r²SCAN single point, 21 runs: from 29 s (20 atoms, 672 k-points) to 4.9 min (60 atoms, 224 k-points) on 16 vCPUs, summing to 40 min.", "r²SCAN single point (20 atoms, 72 k-points): 20 s on 4 vCPUs (AMD EPYC).", "Together these used 16 vCPU-hours.", "Its runs, timed or not, include those on the perfect crystal."]}}